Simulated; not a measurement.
{"formula": "HfH2S", "space_group": "R3m", "property": "band gap", "method": {"name": "HSE06, without phonons or spin–orbit coupling, but for the values that name the coupling", "program": "dft", "known_error": "In our tests on 150 semiconductors to which it gave 1 to 4 eV, HSE06 missed the measured gap by 0.3 eV on average, and was up to about 1 eV too narrow in ionic ones."}, "notes": ["HSE06's band edges were sought on its k-mesh, at points where the ground state's bands lie at or near their edges, and where its own levels pointed to a narrower gap. So a place that symmetry doesn't fix is usually taken from those bands, and is only rough.", "The change that spin–orbit coupling makes to the gap is from HSE06 made self-consistent with it.", "In our tests on 16 gaps under 4 eV, HSE06 with the coupling was 0.2 eV narrower than measured on average, and it can be 1 eV narrower in an ionic crystal.", "Coordinates of k are in the reciprocal axes of the conventional cell."], "structure": {"cell": {"a": 3.417, "c": 12.996}, "sites": [["Hf", "3a", 0, 0, 0], ["H", "3a", 0, 0, 0.3091], ["H", "3a", 0, 0, 0.6067], ["S", "3a", 0, 0, 0.7957]], "relaxed_in": "r²SCAN", "starting_structure": "a calculated one from the Open Quantum Materials Database"}, "values": {"band_gap_eV": 1.05, "gap_type": "indirect", "valence_top_at": "zone-boundary point k = (0, 0, 1.5)", "conduction_bottom_at": "near k = (0.09, 0, 0.6)", "least_direct_gap_eV": 1.18, "least_direct_gap_at": "Γ", "band_gap_with_spin_orbit_eV": 1.0, "least_direct_gap_with_spin_orbit_eV": 1.05}, "ground_state": {"method": "r²SCAN", "program": "dft", "energy_above_hull_meV_per_atom": 0, "band_gap_eV": 0.68, "band_gap_with_spin_orbit_eV": 0.62, "magnetic_order": "none"}, "run_times": {"this_property": ["HSE06 single point with band energies, 2 runs (4 atoms, bands at 3 k-points): 9 s (108 k-points) and 10 s (320 k-points) on 16 vCPUs (AMD EPYC).", "HSE06+SOC single point with band energies (4 atoms, 108 k-points, bands at 3 k-points): 25 s on 16 vCPUs (AMD EPYC).", "Together these used 12 vCPU-minutes."]}}